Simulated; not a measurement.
{"material": "amorphous Al₃₆B₂₅Si₂₂Ge₁₇ oxide", "nominal_atomic_percent": {"Al": 13.36, "B": 9.28, "Ge": 6.31, "O": 62.89, "Si": 8.16}, "how_its_cells_were_made": "The learned potential PET-MAD-S 1.6 cooled 6 melts of about 98 atoms (starting temperature 3800 to 4400 K) at 100 to 120 K/ps, with its pressure corrected to DFT's, to 45% of their starting temperature, and then to 300 K in a few ps. VASP, in r²SCAN+rVV10 without spin, then relaxed each glass's atoms and volume at 0 K. Springs kept the hot anions from pairing. So fast a quench leaves more disorder than a real glass has, and the composition may really crystallise or unmix.", "cell": "Number 6 of 6. One cell's values scatter about the glass's.", "atoms_in_the_cell": {"Al": 13, "B": 9, "Ge": 6, "O": 61, "Si": 8}, "structure": {"method": "A learned potential's quench, last relaxed in r²SCAN+rVV10 by our DFT code.", "cubic_cell_side_angstrom": 10.924, "positions_angstrom": {"Al": [[2.71, 4.96, 3.4], [7.0, 7.77, 8.38], [9.11, 3.82, 10.25], [8.05, 10.5, 9.89], [9.93, 1.08, 0.1], [2.0, 0.08, 2.99], [9.06, 1.67, 5.17], [2.61, 9.93, 5.35], [8.06, 3.54, 1.82], [4.6, 1.41, 4.33], [8.73, 1.41, 7.9], [9.69, 8.07, 8.91], [3.66, 8.87, 1.17]], "B": [[6.06, 10.78, 7.97], [5.06, 3.81, 8.99], [3.34, 0.47, 0.4], [5.46, 10.74, 0.21], [0.47, 8.78, 3.55], [2.18, 6.57, 0.93], [9.44, 3.4, 3.6], [1.51, 1.15, 9.81], [5.23, 3.63, 2.79]], "Ge": [[4.56, 2.26, 7.31], [9.03, 6.43, 6.09], [8.95, 9.6, 2.03], [4.47, 8.41, 7.34], [4.97, 6.5, 2.45], [7.59, 3.79, 7.29]], "O": [[6.91, 9.0, 4.4], [9.05, 2.53, 0.6], [1.86, 3.49, 3.5], [10.35, 3.07, 4.65], [7.32, 0.31, 8.15], [7.83, 10.75, 2.68], [8.16, 8.06, 2.2], [6.06, 0.57, 4.6], [2.18, 5.85, 4.77], [2.86, 6.01, 2.0], [2.73, 10.57, 1.42], [8.68, 7.42, 7.49], [4.91, 9.5, 0.15], [4.58, 2.49, 3.01], [2.77, 0.71, 10.12], [7.92, 2.31, 6.43], [1.28, 6.38, 8.66], [7.85, 4.67, 0.26], [8.18, 8.88, 9.31], [4.52, 4.83, 3.21], [10.68, 5.91, 6.02], [3.24, 0.31, 4.23], [6.71, 0.12, 10.77], [6.41, 3.78, 2.2], [8.66, 7.12, 4.59], [0.67, 1.35, 10.86], [4.96, 0.64, 7.72], [10.59, 9.47, 2.69], [7.9, 5.09, 6.26], [1.27, 5.75, 0.34], [5.83, 9.43, 8.12], [4.28, 2.52, 5.69], [6.39, 6.53, 3.5], [5.65, 6.3, 0.85], [10.14, 1.27, 6.77], [8.44, 3.17, 8.7], [5.64, 7.14, 7.37], [3.91, 3.11, 8.72], [0.28, 8.79, 8.45], [1.55, 7.8, 6.38], [7.03, 6.42, 9.48], [8.45, 2.44, 3.59], [4.62, 0.87, 0.59], [4.37, 8.12, 2.58], [5.89, 3.61, 7.79], [9.4, 4.36, 2.7], [1.66, 9.44, 3.84], [10.06, 6.91, 10.11], [0.75, 1.18, 3.46], [10.61, 4.42, 9.72], [8.59, 0.01, 5.12], [1.22, 1.42, 8.49], [2.43, 7.83, 0.53], [3.06, 8.35, 8.39], [5.44, 4.4, 10.09], [9.32, 0.76, 9.41], [0.27, 7.56, 4.07], [9.29, 10.36, 0.49], [1.5, 10.64, 6.47], [4.04, 9.14, 5.86], [1.44, 2.24, 5.91]], "Si": [[1.0, 2.51, 4.36], [6.52, 5.52, 10.68], [1.54, 7.87, 8.04], [7.3, 10.57, 4.23], [0.98, 6.73, 5.29], [0.87, 1.1, 6.95], [0.35, 5.87, 9.94], [7.48, 7.68, 3.66]]}}, "density": {"method": "The volume that VASP's r²SCAN+rVV10 gave after the learned potential's quench.", "known_error": "It was 4% from the measured density (root mean square) in 45 oxide glasses and dense films.", "g_per_cm3": 2.66}, "thermal_conductivity": {"method": "Calculated by the harmonic theory of Allen and Feldman, in r²SCAN+rVV10 without spin, by our plane-wave PAW DFT code. That relaxed the cell's atoms again at its volume, to 0.003 eV/Å, and found its force constants by perturbation theory, at 500 eV and Γ. They were interpolated to 4×4×4 wavevectors, with the long-ranged forces of the Born charges. A mode's diffusivity sums its couplings to the others by the heat flux, and we gave that sum's delta function a Gaussian's standard deviation of 1.6 meV, which is four spacings of the lower half of the modes. The modes have Bose–Einstein statistics, and the structure is frozen at every temperature. Anharmonicity, the long free paths of sound waves, any electrons' heat and a film's interfaces are left out.", "known_error": "It usually reads low, and it failed its check on films. For about 55 bulk oxide glasses at room temperature, it gave a median 0.8 of the measured value, and 0.65 to 1.1 for eight in ten. About a quarter of those were measured as diffusivities, which we multiplied by our own heat capacities. For 19 oxide and nitride films the median was 0.8 too, but that range was 0.5 to 1.6, and it predicted the changes between one laboratory's films no better than assuming none. In–Zn and In–Ga–Zn oxides read 0.45 to 0.75, and no oxide of Hf or Zr could be checked. Other temperatures are nearly unchecked, and the cold values can be much lower still, as Si₃N₄'s was at 100 K.", "at_300_k_w_per_m_k": 0.713, "along_x_y_and_z_at_300_k_w_per_m_k": [0.76, 0.648, 0.733], "by_temperature_w_per_m_k": {"100 K": 0.375, "150 K": 0.506, "200 K": 0.598, "250 K": 0.664, "300 K": 0.713, "400 K": 0.779, "500 K": 0.819, "600 K": 0.845}}, "dielectric_response": {"method": "Perturbation theory in r²SCAN+rVV10 by our DFT code, on a shifted 2×2×2 mesh, with the ions' part from the harmonic modes at Γ. One soft mode can dominate that part in a cell.", "known_error": "These weren't themselves checked against measurements. In 356 oxide cells both constants were a median 2% above those of a method in VASP, whose static constant erred by about 25% against measured oxides. That one was 1.6 to 1.8 times too high for five of nine films with much La or Zr, and only 0.4 to 0.6 of the four highest measured constants, those of Nb₂O₅, SrTa₂O₆, LaLuO₃ and a bismuth borate.", "electronic_dielectric_constant": 2.41, "static_dielectric_constant": 5.39, "mean_born_charges_e": {"Al": 2.73, "B": 2.13, "Ge": 3.19, "O": -1.63, "Si": 3.17}}, "run_times": ["r²SCAN+rVV10 relaxation, perturbation theory with a field and Allen–Feldman sums in our DFT code (97 atoms): 419 s on 16 vCPUs (AMD EPYC)."]}